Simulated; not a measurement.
{"formula": "Cu2ZrTe3", "space_group": "C2/m", "property": "pair of antisites", "of": {"defect": "Cu and Zr on each other's sites", "charge": 0}, "method": {"name": "r²SCAN+rVV10 supercell, relaxed in a fixed cell", "program": "dft", "known_error": "It wasn't checked against measurement; in our tests larger cells changed it by up to 0.52 eV, and may change it by more where the two atoms aren't neighbours or leave their sites."}, "notes": ["Two nearby atoms of unlike elements, from among Cu, Te and Zr, were exchanged in a supercell of 48 atoms that repeats every 10.9 Å, and all atoms were relaxed in the fixed cell.", "An element's sites are numbered in the order in which the structure lists them.", "The values leave out spin–orbit coupling.", "The remaining notes are on the crystal's structure and ground state.", "r²SCAN+rVV10 puts Cu's and Ag's filled d levels too high, so such a compound's gap is typically 0.6 to 1.1 eV too narrow, and can close."], "structure": {"cell": {"a": 20.375, "b": 4.062, "c": 7.289, "beta": 98.83}, "sites": [["Cu", "4i", 0.0487, 0, 0.1482], ["Cu", "4i", 0.2857, 0, 0.576], ["Zr", "4i", 0.3539, 0, 0.9493], ["Te", "4i", 0.079, 0, 0.8171], ["Te", "4i", 0.2499, 0, 0.2204], ["Te", "4i", 0.4154, 0, 0.6372]], "relaxed_in": "r²SCAN+rVV10", "starting_structure": "a calculated one from the Materials Project"}, "values": {"energy_to_exchange_two_nearby_atoms_eV": 2.01}, "ground_state": {"method": "r²SCAN+rVV10", "program": "dft", "energy_above_hull_meV_per_atom": 0, "magnetic_order": "none"}, "notes_on_the_results": {"notes": ["The cheapest pair that stays exchanged is Cu1–Zr (3.00 Å), whose exchange takes 2.01 eV.", "The mean distance to the atoms that were nearest to each site goes from 2.63 to 2.81 Å with Zr on Cu1's site (1 Cu and 4 Te, which end at 2.70 to 3.05 Å) and from 2.93 to 2.94 Å with Cu on Zr's site (1 Zr, 2 Cu and 5 Te, which end at 2.53 to 3.86 Å). Those atoms are each site's nearest before the swap, and needn't be so afterwards. The only distance that shortens by 0.4 Å or more, to under 3.6 Å, is Cu–Cu, from 3.00 to 2.54 Å. One Cu atom moves by 0.9 Å.", "A learned potential (PET-OMat) gave DFT its first guesses, and found no other low minimum by pushing the atoms around this pair, leaving aside any in which it goes back. Also relaxed: Cu2–Zr (2.86 Å), 0.16 eV higher; Cu1–Te3 (2.60 Å), 2.02 eV higher; Cu1–Te3 (4.72 Å), 2.72 eV higher; Cu2–Te2 (4.81 Å), 2.99 eV higher; Cu1–Te3 (5.21 Å), 3.01 eV higher; Cu2–Te2 (4.86 Å), 3.15 eV higher; Cu2–Te3 (4.62 Å), 3.17 eV higher. Part of that comparison is only on the relaxation's coarser k-points. Cu2–Te3 (2.61 Å), Cu2–Te1 (4.73 Å), Cu2–Te2 (2.58 Å), Cu2–Te2 (2.68 Å), Cu1–Te1 (2.58 Å), Te1–Zr (2.86 Å), Te3–Zr (2.76 Å) and Te2–Zr (3.05 Å) don't count, since on relaxing one of the two atoms goes back to its own site. But the exchange of Cu2–Te3 (2.61 Å) then leaves another defect, with an atom of Cu 2.4 Å from the nearest Cu site. That takes only about 0.2 eV, on the relaxation's k-points and with no further check, so the crystal may disorder more easily than its swap suggests. Further pairs were relaxed only with that potential, which puts Cu1–Te1 (2.65 Å), Cu2–Te1 (5.25 Å), Cu1–Te2 (4.05 Å) and 7 more higher, though it can misrank them, but can't rule out Cu2–Te3 (4.83 Å)."]}, "run_times": {"this_property": ["The learned potential PET-OMat, relaxations of a supercell with an antisite pair, 2 runs (48 atoms): 65 s (16 defect positions) and 69 s (11 defect positions) on 16 vCPUs (AMD EPYC).", "r²SCAN+rVV10 relaxation in a fixed cell, 19 runs (48 atoms, 18 k-points): from 63 s (5 steps) to 8.8 min (31 steps) on 16 vCPUs, summing to 83 min.", "r²SCAN+rVV10 single point, 37 runs: from 59 s (48 atoms, 18 k-points, spin-polarised) to 6.2 min (48 atoms, 150 k-points) on 16 vCPUs, summing to 96 min.", "r²SCAN+rVV10 single point (12 atoms, 72 k-points): 29 s on 4 vCPUs (Intel Xeon).", "Together these used 48 vCPU-hours.", "Its runs, timed or not, include those on the perfect crystal."]}}